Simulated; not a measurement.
{"material": "amorphous Zn₀.₉Ga₀.₁O₁.₀₅ on 4H-SiC", "family": "amorphous insulators on GaN and silicon carbide", "design": {"channel": "4H-SiC", "host": "Zn", "guest": "Ga", "share": 0.1, "nitrogen": 0}, "what": "one periodic stack of amorphous Zn₀.₉Ga₀.₁O₁.₀₅ and 4H-SiC(0001), with two interfaces", "formula": "Ga6Zn57C120H24O78Si120", "method": "Quenched from the melt with the learned potential PET-MAD, and partly relaxed in r²SCAN with the channel's inner planes held. The barriers use this stack's line-up, HSE06 edges for the channel, and dielectric-dependent PBE0 edges for the vibrating glass. The channel is two mirrored halves, whose backs are capped with hydrogen and face each other across a gap.", "check_against_measurements": {"summary": "Barriers for holes were compared with 18 photoemission values from three groups, mostly of simple oxides on GaN. A change of insulator within one group's values was 0.63 eV off, against 1.03 eV for predicting no change, but among the metal oxides alone it was hardly better than predicting no change. Barriers for electrons failed the same check (1.6 eV off, no better than no change), and oxynitrides, the interface's own dipole and the other properties are unchecked.", "properties": {"barrier for holes": {"bar": "missed, with an error in a change of 0.63 eV, where 0.5 was allowed and predicting no change gives 1.03", "least_change_taken_as_resolved": "0.65 eV"}}, "failed": {"barrier for electrons": "an error in a change of 1.63 eV, against a bar of 0.50 and 1.60 for predicting no change"}}, "known_limit": "Against 12 measured cases on GaN and SiC, ten of this method's conduction edges were within about 0.8 eV, as often high as low. MgO's was about 3 eV too low, and that of an oxide of Al and Ti 1.5 eV too high. So a change in the barrier for electrons between insulators was no better than predicting none.", "caveats": ["By our own rule, a cell is partly crystallised if its cations' strongest Bragg peak is over half a perfect crystal's. Glassy ones have 0.15 to 0.4 of it, and some lie between.", "The hybrid's gaps of these glasses can miss those of real films by about 2 eV either way. Silica's is 9.9 eV against a measured 8.9 (Afanas'ev and Stesmans, 2000), and MgO's barriers on GaN are 2.3 eV for holes and 0.1 for electrons, against a measured 1.2 and 2.8 (Supardan and colleagues, 2019)."], "quench_ps": 14.7, "partly_crystallised": false, "strongest_bragg_peak_of_the_cations": 0.172, "barriers_ev": {"electrons": -2.119, "holes": 1.966}, "r2scan_gap_at_one_k_point_ev": 0.891, "largest_force_left_ev_angstrom": 0.187, "structure_from_learned_potential": {"lattice_angstrom": [[9.228, 5.328, 0.0], [-9.228, 5.328, 0.0], [0.0, 0.0, 47.992]], "sites_fractional": [["Si", 0.0009, 0.5056, 0.5724], ["Si", 0.1673, 0.8384, 0.571], ["Si", 0.9994, 0.0072, 0.5693], ["Si", 0.1671, 0.3396, 0.5715], ["Si", 0.3321, 0.6716, 0.5717], ["Si", 0.3359, 0.1714, 0.5699], ["Si", 0.5009, 0.5075, 0.5709], ["Si", 0.6685, 0.836, 0.572], ["Si", 0.4996, 0.0034, 0.5716], ["Si", 0.666, 0.3396, 0.5714], ["Si", 0.8353, 0.673, 0.5716], ["Si", 0.8318, 0.1709, 0.5709], ["C", 0.1662, 0.6709, 0.5582], ["C", 0.334, 0.003, 0.5578], ["C", 0.1682, 0.1725, 0.5579], ["C", 0.3329, 0.5051, 0.5584], ["C", 0.5013, 0.8365, 0.5589], ["C", 0.5004, 0.3394, 0.5578], ["C", 0.6685, 0.6709, 0.558], ["C", 0.8313, 0.0034, 0.5576], ["C", 0.6652, 0.1707, 0.5585], ["C", 0.8345, 0.5052, 0.5587], ["C", 0.0011, 0.8389, 0.558], ["C", 0.9997, 0.3376, 0.5584], ["Si", 0.1664, 0.6671, 0.5189], ["Si", 0.3335, 0.0001, 0.5185], ["Si", 0.1669, 0.1679, 0.5185], ["Si", 0.333, 0.5009, 0.5188], ["Si", 0.5003, 0.8337, 0.5191], ["Si", 0.5003, 0.3346, 0.5186], ["Si", 0.667, 0.6673, 0.5187], ["Si", 0.8324, 0.0002, 0.5185], ["Si", 0.6662, 0.1672, 0.5189], ["Si", 0.8336, 0.5009, 0.5191], ["Si", 0.0001, 0.8339, 0.5186], ["Si", 0.9999, 0.3343, 0.5189], ["C", 0.1667, 0.5, 0.5056], ["C", 0.3333, 0.8333, 0.5056], ["C", 0.1667, 1.0, 0.5056], ["C", 0.3333, 0.3333, 0.5056], ["C", 0.5, 0.6667, 0.5056], ["C", 0.5, 0.1667, 0.5056], ["C", 0.6667, 0.5, 0.5056], ["C", 0.8333, 0.8333, 0.5056], ["C", 0.6667, 1.0, 0.5056], ["C", 0.8333, 0.3333, 0.5056], ["C", 0.0, 0.6667, 0.5056], ["C", 0.0, 0.1667, 0.5056], ["Si", 0.1667, 0.5, 0.4661], ["Si", 0.3333, 0.8333, 0.4661], ["Si", 0.1667, 1.0, 0.4661], ["Si", 0.3333, 0.3333, 0.4661], ["Si", 0.5, 0.6667, 0.4661], ["Si", 0.5, 0.1667, 0.4661], ["Si", 0.6667, 0.5, 0.4661], ["Si", 0.8333, 0.8333, 0.4661], ["Si", 0.6667, 1.0, 0.4661], ["Si", 0.8333, 0.3333, 0.4661], ["Si", 0.0, 0.6667, 0.4661], ["Si", 0.0, 0.1667, 0.4661], ["C", 0.1667, 0.6667, 0.4529], ["C", 0.3333, 0.0, 0.4529], ["C", 0.1667, 0.1667, 0.4529], ["C", 0.3333, 0.5, 0.4529], ["C", 0.5, 0.8333, 0.4529], ["C", 0.5, 0.3333, 0.4529], ["C", 0.6667, 0.6667, 0.4529], ["C", 0.8333, 0.0, 0.4529], ["C", 0.6667, 0.1667, 0.4529], ["C", 0.8333, 0.5, 0.4529], ["C", 0.0, 0.8333, 0.4529], ["C", 0.0, 0.3333, 0.4529], ["Si", 0.1667, 0.6667, 0.4136], ["Si", 0.3333, 0.0, 0.4136], ["Si", 0.1667, 0.1667, 0.4136], ["Si", 0.3333, 0.5, 0.4136], ["Si", 0.5, 0.8333, 0.4136], ["Si", 0.5, 0.3333, 0.4136], ["Si", 0.6667, 0.6667, 0.4136], ["Si", 0.8333, 0.0, 0.4136], ["Si", 0.6667, 0.1667, 0.4136], ["Si", 0.8333, 0.5, 0.4136], ["Si", 0.0, 0.8333, 0.4136], ["Si", 0.0, 0.3333, 0.4136], ["C", 1.0, 0.5, 0.4006], ["C", 0.1667, 0.8333, 0.4006], ["C", 0.0, 0.0, 0.4006], ["C", 0.1667, 0.3333, 0.4006], ["C", 0.3333, 0.6667, 0.4006], ["C", 0.3333, 0.1667, 0.4006], ["C", 0.5, 0.5, 0.4006], ["C", 0.6667, 0.8333, 0.4006], ["C", 0.5, 1.0, 0.4006], ["C", 0.6667, 0.3333, 0.4006], ["C", 0.8333, 0.6667, 0.4006], ["C", 0.8333, 0.1667, 0.4006], ["Si", 1.0, 0.5, 0.3612], ["Si", 0.1667, 0.8333, 0.3612], ["Si", 0.0, 0.0, 0.3612], ["Si", 0.1667, 0.3333, 0.3612], ["Si", 0.3333, 0.6667, 0.3612], ["Si", 0.3333, 0.1667, 0.3612], ["Si", 0.5, 0.5, 0.3612], ["Si", 0.6667, 0.8333, 0.3612], ["Si", 0.5, 1.0, 0.3612], ["Si", 0.6667, 0.3333, 0.3612], ["Si", 0.8333, 0.6667, 0.3612], ["Si", 0.8333, 0.1667, 0.3612], ["C", 0.1667, 0.6667, 0.348], ["C", 0.3333, 0.0, 0.348], ["C", 0.1667, 0.1667, 0.348], ["C", 0.3333, 0.5, 0.348], ["C", 0.5, 0.8333, 0.348], ["C", 0.5, 0.3333, 0.348], ["C", 0.6667, 0.6667, 0.348], ["C", 0.8333, 0.0, 0.348], ["C", 0.6667, 0.1667, 0.348], ["C", 0.8333, 0.5, 0.348], ["C", 0.0, 0.8333, 0.348], ["C", 0.0, 0.3333, 0.348], ["H", 0.1667, 0.6667, 0.3257], ["H", 0.3333, 0.0, 0.3257], ["H", 0.1667, 0.1667, 0.3257], ["H", 0.3333, 0.5, 0.3257], ["H", 0.5, 0.8333, 0.3257], ["H", 0.5, 0.3333, 0.3257], ["H", 0.6667, 0.6667, 0.3257], ["H", 0.8333, 0.0, 0.3257], ["H", 0.6667, 0.1667, 0.3257], ["H", 0.8333, 0.5, 0.3257], ["H", 0.0, 0.8333, 0.3257], ["H", 0.0, 0.3333, 0.3257], ["Si", 0.0011, 0.5023, 0.0], ["Si", 0.1693, 0.8361, 0.9999], ["Si", 0.9972, 0.0004, 0.9999], ["Si", 0.1693, 0.3342, 0.0004], ["Si", 0.334, 0.663, 0.9991], ["Si", 0.3305, 0.1669, 0.0004], ["Si", 0.505, 0.5035, 0.9996], ["Si", 0.6675, 0.8347, 0.9998], ["Si", 0.5007, 0.0004, 0.0004], ["Si", 0.6682, 0.3345, 0.9978], ["Si", 0.8358, 0.6679, 0.0005], ["Si", 0.8359, 0.1698, 0.9998], ["C", 0.1689, 0.6686, 0.0126], ["C", 0.334, 0.0015, 0.0134], ["C", 0.1649, 0.1661, 0.0134], ["C", 0.3365, 0.5, 0.0131], ["C", 0.4994, 0.8323, 0.0127], ["C", 0.5015, 0.334, 0.012], ["C", 0.6694, 0.6689, 0.0133], ["C", 0.8327, 0.0017, 0.0132], ["C", 0.668, 0.169, 0.0124], ["C", 0.8328, 0.4992, 0.0127], ["C", 0.0024, 0.8354, 0.013], ["C", 0.0023, 0.3361, 0.0131], ["Si", 0.1672, 0.6671, 0.0522], ["Si", 0.3332, 0.0, 0.0525], ["Si", 0.1662, 0.1664, 0.0525], ["Si", 0.334, 0.5002, 0.0524], ["Si", 0.4997, 0.8329, 0.0522], ["Si", 0.5007, 0.3335, 0.0519], ["Si", 0.667, 0.667, 0.0524], ["Si", 0.8331, 0.0003, 0.0524], ["Si", 0.667, 0.1675, 0.052], ["Si", 0.8327, 0.4992, 0.0522], ["Si", 0.0006, 0.8338, 0.0524], ["Si", 0.0003, 0.3338, 0.0524], ["C", 0.1667, 0.5, 0.0655], ["C", 0.3333, 0.8333, 0.0655], ["C", 0.1667, 1.0, 0.0655], ["C", 0.3333, 0.3333, 0.0655], ["C", 0.5, 0.6667, 0.0655], ["C", 0.5, 0.1667, 0.0655], ["C", 0.6667, 0.5, 0.0655], ["C", 0.8333, 0.8333, 0.0655], ["C", 0.6667, 1.0, 0.0655], ["C", 0.8333, 0.3333, 0.0655], ["C", 0.0, 0.6667, 0.0655], ["C", 0.0, 0.1667, 0.0655], ["Si", 0.1667, 0.5, 0.1049], ["Si", 0.3333, 0.8333, 0.1049], ["Si", 0.1667, 1.0, 0.1049], ["Si", 0.3333, 0.3333, 0.1049], ["Si", 0.5, 0.6667, 0.1049], ["Si", 0.5, 0.1667, 0.1049], ["Si", 0.6667, 0.5, 0.1049], ["Si", 0.8333, 0.8333, 0.1049], ["Si", 0.6667, 1.0, 0.1049], ["Si", 0.8333, 0.3333, 0.1049], ["Si", 0.0, 0.6667, 0.1049], ["Si", 0.0, 0.1667, 0.1049], ["C", 0.1667, 0.6667, 0.1181], ["C", 0.3333, 0.0, 0.1181], ["C", 0.1667, 0.1667, 0.1181], ["C", 0.3333, 0.5, 0.1181], ["C", 0.5, 0.8333, 0.1181], ["C", 0.5, 0.3333, 0.1181], ["C", 0.6667, 0.6667, 0.1181], ["C", 0.8333, 0.0, 0.1181], ["C", 0.6667, 0.1667, 0.1181], ["C", 0.8333, 0.5, 0.1181], ["C", 0.0, 0.8333, 0.1181], ["C", 0.0, 0.3333, 0.1181], ["Si", 0.1667, 0.6667, 0.1574], ["Si", 0.3333, 0.0, 0.1574], ["Si", 0.1667, 0.1667, 0.1574], ["Si", 0.3333, 0.5, 0.1574], ["Si", 0.5, 0.8333, 0.1574], ["Si", 0.5, 0.3333, 0.1574], ["Si", 0.6667, 0.6667, 0.1574], ["Si", 0.8333, 0.0, 0.1574], ["Si", 0.6667, 0.1667, 0.1574], ["Si", 0.8333, 0.5, 0.1574], ["Si", 0.0, 0.8333, 0.1574], ["Si", 0.0, 0.3333, 0.1574], ["C", 1.0, 0.5, 0.1704], ["C", 0.1667, 0.8333, 0.1704], ["C", 0.0, 0.0, 0.1704], ["C", 0.1667, 0.3333, 0.1704], ["C", 0.3333, 0.6667, 0.1704], ["C", 0.3333, 0.1667, 0.1704], ["C", 0.5, 0.5, 0.1704], ["C", 0.6667, 0.8333, 0.1704], ["C", 0.5, 1.0, 0.1704], ["C", 0.6667, 0.3333, 0.1704], ["C", 0.8333, 0.6667, 0.1704], ["C", 0.8333, 0.1667, 0.1704], ["Si", 1.0, 0.5, 0.2099], ["Si", 0.1667, 0.8333, 0.2099], ["Si", 0.0, 0.0, 0.2099], ["Si", 0.1667, 0.3333, 0.2099], ["Si", 0.3333, 0.6667, 0.2099], ["Si", 0.3333, 0.1667, 0.2099], ["Si", 0.5, 0.5, 0.2099], ["Si", 0.6667, 0.8333, 0.2099], ["Si", 0.5, 1.0, 0.2099], ["Si", 0.6667, 0.3333, 0.2099], ["Si", 0.8333, 0.6667, 0.2099], ["Si", 0.8333, 0.1667, 0.2099], ["C", 0.1667, 0.6667, 0.223], ["C", 0.3333, 0.0, 0.223], ["C", 0.1667, 0.1667, 0.223], ["C", 0.3333, 0.5, 0.223], ["C", 0.5, 0.8333, 0.223], ["C", 0.5, 0.3333, 0.223], ["C", 0.6667, 0.6667, 0.223], ["C", 0.8333, 0.0, 0.223], ["C", 0.6667, 0.1667, 0.223], ["C", 0.8333, 0.5, 0.223], ["C", 0.0, 0.8333, 0.223], ["C", 0.0, 0.3333, 0.223], ["H", 0.1667, 0.6667, 0.2453], ["H", 0.3333, 0.0, 0.2453], ["H", 0.1667, 0.1667, 0.2453], ["H", 0.3333, 0.5, 0.2453], ["H", 0.5, 0.8333, 0.2453], ["H", 0.5, 0.3333, 0.2453], ["H", 0.6667, 0.6667, 0.2453], ["H", 0.8333, 0.0, 0.2453], ["H", 0.6667, 0.1667, 0.2453], ["H", 0.8333, 0.5, 0.2453], ["H", 0.0, 0.8333, 0.2453], ["H", 0.0, 0.3333, 0.2453], ["O", 0.3769, 0.4278, 0.9067], ["Ga", 0.3253, 0.0629, 0.7707], ["Zn", 0.8248, 0.0048, 0.9457], ["O", 0.3195, 0.1606, 0.9663], ["Zn", 0.9976, 0.6671, 0.9463], ["O", 0.9888, 0.9986, 0.9657], ["Zn", 0.5895, 0.8727, 0.899], ["O", 0.4461, 0.7933, 0.7163], ["O", 0.2931, 0.2163, 0.8523], ["Zn", 0.7441, 0.9351, 0.6772], ["O", 0.9987, 0.5045, 0.9658], ["Zn", 0.626, 0.8972, 0.7921], ["O", 0.2505, 0.8024, 0.6654], ["O", 0.9063, 0.4713, 0.832], ["O", 0.3993, 0.607, 0.6561], ["O", 0.6603, 0.3455, 0.6053], ["Ga", 0.8844, 0.0145, 0.8396], ["O", 0.5885, 0.9667, 0.6648], ["O", 0.4786, 0.6868, 0.8777], ["Zn", 0.7426, 0.6988, 0.7705], ["O", 0.4887, 0.2092, 0.9097], ["Zn", 0.5783, 0.5816, 0.8898], ["Zn", 0.0809, 0.602, 0.6821], ["O", 0.3314, 0.6508, 0.9649], ["O", 0.9267, 0.1139, 0.6618], ["Zn", 0.6592, 0.2324, 0.7874], ["Zn", 0.8788, 0.1448, 0.7276], ["Zn", 0.6203, 0.1474, 0.6865], ["Zn", 0.6616, 0.0867, 0.6303], ["Zn", 0.9585, 0.8405, 0.8965], ["O", 0.8953, 0.1906, 0.8526], ["O", 0.4937, 0.9986, 0.9664], ["Zn", 0.0096, 0.8884, 0.7927], ["Zn", 0.2684, 0.9604, 0.6893], ["O", 0.4496, 0.1031, 0.7068], ["Zn", 0.9549, 0.1923, 0.7883], ["O", 0.7498, 0.1051, 0.7987], ["Zn", 0.0005, 0.1916, 0.6253], ["Zn", 0.4647, 0.041, 0.8909], ["O", 0.3444, 0.1741, 0.6039], ["O", 0.256, 0.2216, 0.6559], ["Zn", 0.1511, 0.0122, 0.9452], ["O", 0.0088, 0.6911, 0.9075], ["O", 0.1637, 0.3425, 0.6058], ["O", 0.8076, 0.3613, 0.8926], ["O", 0.1289, 0.9977, 0.7055], ["Zn", 0.7471, 0.4103, 0.8584], ["O", 0.8463, 0.6911, 0.606], ["O", 0.9086, 0.5784, 0.6602], ["Zn", 0.333, 0.8407, 0.6262], ["Zn", 0.3417, 0.4715, 0.9452], ["Ga", 0.022, 0.3941, 0.8395], ["O", 0.7279, 0.768, 0.656], ["Zn", 0.7251, 0.5228, 0.6776], ["Zn", 0.4241, 0.7772, 0.677], ["O", 0.7047, 0.8566, 0.8305], ["Zn", 0.7628, 0.7107, 0.8395], ["Zn", 0.8163, 0.4176, 0.7298], ["Zn", 0.2817, 0.5141, 0.8865], ["O", 0.0042, 0.5147, 0.6065], ["Zn", 0.7004, 0.3447, 0.9242], ["O", 0.028, 0.5661, 0.7223], ["Zn", 0.9515, 0.914, 0.723], ["O", 0.7374, 0.2593, 0.6547], ["O", 0.2899, 0.5247, 0.7596], ["O", 0.3265, 0.6756, 0.6059], ["O", 0.6735, 0.8362, 0.9658], ["Ga", 0.8554, 0.853, 0.626], ["O", 0.5543, 0.4672, 0.6559], ["O", 0.1012, 0.361, 0.8093], ["O", 0.7786, 0.0261, 0.9086], ["Zn", 0.473, 0.1474, 0.9484], ["O", 0.3395, 0.2239, 0.7558], ["O", 0.7462, 0.7318, 0.909], ["Zn", 0.2418, 0.3287, 0.7465], ["O", 0.4194, 0.7771, 0.8075], ["O", 0.1438, 0.0291, 0.9065], ["O", 0.8394, 0.6667, 0.9666], ["O", 0.6586, 0.3263, 0.9631], ["O", 0.8052, 0.9548, 0.7157], ["O", 0.6807, 0.8308, 0.6064], ["O", 0.2151, 0.9615, 0.804], ["Zn", 0.6836, 0.1309, 0.8372], ["Zn", 0.0975, 0.4903, 0.7546], ["Zn", 0.0279, 0.5368, 0.8945], ["O", 0.4942, 0.9987, 0.6059], ["O", 0.0086, 0.0597, 0.8085], ["Zn", 0.0128, 0.3457, 0.9484], ["O", 0.6538, 0.526, 0.8578], ["O", 0.1736, 0.3379, 0.9664], ["O", 0.8471, 0.1775, 0.9658], ["O", 0.0814, 0.6303, 0.7813], ["O", 0.1721, 0.8391, 0.9649], ["O", 0.8027, 0.2489, 0.7096], ["O", 0.5504, 0.9894, 0.8615], ["Ga", 0.5616, 0.6335, 0.6368], ["Zn", 0.211, 0.5109, 0.6311], ["Zn", 0.4086, 0.5953, 0.7925], ["O", 0.381, 0.43, 0.7146], ["O", 0.9363, 0.8031, 0.755], ["Zn", 0.6879, 0.6792, 0.9464], ["O", 0.424, 0.4553, 0.8136], ["Zn", 0.9171, 0.2908, 0.674], ["O", 0.4116, 0.8691, 0.911], ["Zn", 0.4717, 0.3002, 0.7217], ["Zn", 0.4884, 0.7962, 0.8455], ["O", 0.5881, 0.7285, 0.7682], ["Zn", 0.4527, 0.9534, 0.7346], ["Zn", 0.019, 0.7236, 0.6326], ["O", 0.1021, 0.4492, 0.6653], ["O", 0.9958, 0.018, 0.6038], ["O", 0.8462, 0.6857, 0.8044], ["Zn", 0.0665, 0.731, 0.7442], ["Zn", 0.1604, 0.0218, 0.8403], ["Zn", 0.8867, 0.2166, 0.8948], ["O", 0.149, 0.5304, 0.8633], ["Zn", 0.3531, 0.4087, 0.6746], ["Zn", 0.8314, 0.4215, 0.6297], ["Zn", 0.5011, 0.3578, 0.8336], ["Zn", 0.3465, 0.819, 0.9469], ["Zn", 0.1857, 0.0578, 0.6272], ["O", 0.6699, 0.447, 0.714], ["O", 0.5052, 0.0748, 0.769], ["O", 0.5003, 0.512, 0.6051], ["Zn", 0.2342, 0.3103, 0.8237], ["O", 0.5162, 0.5168, 0.9654], ["O", 0.0266, 0.9049, 0.6479], ["O", 0.7944, 0.4129, 0.771], ["O", 0.9603, 0.902, 0.8559], ["O", 0.2559, 0.8834, 0.7526], ["Zn", 0.2654, 0.7991, 0.7923], ["O", 0.031, 0.27, 0.7515], ["O", 0.8297, 0.1699, 0.6051], ["O", 0.063, 0.3821, 0.9104], ["Ga", 0.9017, 0.5457, 0.7979], ["Zn", 0.4439, 0.6295, 0.7319], ["Zn", 0.3034, 0.2188, 0.8959], ["O", 0.6159, 0.2671, 0.8275], ["Zn", 0.4879, 0.3333, 0.6256], ["Zn", 0.0819, 0.0826, 0.6752], ["O", 0.1724, 0.8476, 0.6055]]}, "structure_after_r2scan": {"lattice_angstrom": [[9.228, 5.328, 0.0], [-9.228, 5.328, 0.0], [0.0, 0.0, 47.992]], "sites_fractional": [["Si", 0.0015, 0.5036, 0.5718], ["Si", 0.1667, 0.8346, 0.571], ["Si", 0.9981, 0.0025, 0.5697], ["Si", 0.1667, 0.3348, 0.5711], ["Si", 0.3329, 0.6676, 0.5718], ["Si", 0.3329, 0.1661, 0.5702], ["Si", 0.5005, 0.503, 0.5713], ["Si", 0.6693, 0.8378, 0.5717], ["Si", 0.4986, 0.0002, 0.5718], ["Si", 0.6676, 0.3356, 0.5707], ["Si", 0.8326, 0.6686, 0.5708], ["Si", 0.8351, 0.1701, 0.5716], ["C", 0.1672, 0.6685, 0.5583], ["C", 0.3332, 0.9999, 0.5579], ["C", 0.1667, 0.1681, 0.5579], ["C", 0.3336, 0.5018, 0.5585], ["C", 0.5005, 0.8341, 0.5589], ["C", 0.4998, 0.3351, 0.5581], ["C", 0.6666, 0.6694, 0.5583], ["C", 0.833, 0.0033, 0.5576], ["C", 0.6664, 0.1671, 0.5586], ["C", 0.8347, 0.5026, 0.5583], ["C", 0.0003, 0.8353, 0.558], ["C", 0.0005, 0.3363, 0.5583], ["Si", 0.1667, 0.6668, 0.5188], ["Si", 0.3333, 0.9996, 0.5186], ["Si", 0.1666, 0.1669, 0.5185], ["Si", 0.3333, 0.5004, 0.5189], ["Si", 0.5001, 0.8332, 0.5191], ["Si", 0.4999, 0.3336, 0.5187], ["Si", 0.6664, 0.6672, 0.5188], ["Si", 0.8329, 0.0006, 0.5185], ["Si", 0.6665, 0.1663, 0.519], ["Si", 0.8338, 0.5005, 0.5188], ["Si", 0.0002, 0.8335, 0.5186], ["Si", 0.9998, 0.3339, 0.5189], ["C", 0.1667, 0.5, 0.5056], ["C", 0.3333, 0.8333, 0.5056], ["C", 0.1667, 1.0, 0.5056], ["C", 0.3333, 0.3333, 0.5056], ["C", 0.5, 0.6667, 0.5056], ["C", 0.5, 0.1667, 0.5056], ["C", 0.6667, 0.5, 0.5056], ["C", 0.8333, 0.8333, 0.5056], ["C", 0.6667, 1.0, 0.5056], ["C", 0.8333, 0.3333, 0.5056], ["C", 0.0, 0.6667, 0.5056], ["C", 0.0, 0.1667, 0.5056], ["Si", 0.1667, 0.5, 0.4661], ["Si", 0.3333, 0.8333, 0.4661], ["Si", 0.1667, 1.0, 0.4661], ["Si", 0.3333, 0.3333, 0.4661], ["Si", 0.5, 0.6667, 0.4661], ["Si", 0.5, 0.1667, 0.4661], ["Si", 0.6667, 0.5, 0.4661], ["Si", 0.8333, 0.8333, 0.4661], ["Si", 0.6667, 1.0, 0.4661], ["Si", 0.8333, 0.3333, 0.4661], ["Si", 0.0, 0.6667, 0.4661], ["Si", 0.0, 0.1667, 0.4661], ["C", 0.1667, 0.6667, 0.4529], ["C", 0.3333, 0.0, 0.4529], ["C", 0.1667, 0.1667, 0.4529], ["C", 0.3333, 0.5, 0.4529], ["C", 0.5, 0.8333, 0.4529], ["C", 0.5, 0.3333, 0.4529], ["C", 0.6667, 0.6667, 0.4529], ["C", 0.8333, 0.0, 0.4529], ["C", 0.6667, 0.1667, 0.4529], ["C", 0.8333, 0.5, 0.4529], ["C", 0.0, 0.8333, 0.4529], ["C", 0.0, 0.3333, 0.4529], ["Si", 0.1667, 0.6667, 0.4136], ["Si", 0.3333, 0.0, 0.4136], ["Si", 0.1667, 0.1667, 0.4136], ["Si", 0.3333, 0.5, 0.4136], ["Si", 0.5, 0.8333, 0.4136], ["Si", 0.5, 0.3333, 0.4136], ["Si", 0.6667, 0.6667, 0.4136], ["Si", 0.8333, 0.0, 0.4136], ["Si", 0.6667, 0.1667, 0.4136], ["Si", 0.8333, 0.5, 0.4136], ["Si", 0.0, 0.8333, 0.4136], ["Si", 0.0, 0.3333, 0.4136], ["C", 1.0, 0.5, 0.4006], ["C", 0.1667, 0.8333, 0.4006], ["C", 0.0, 0.0, 0.4006], ["C", 0.1667, 0.3333, 0.4006], ["C", 0.3333, 0.6667, 0.4006], ["C", 0.3333, 0.1667, 0.4006], ["C", 0.5, 0.5, 0.4006], ["C", 0.6667, 0.8333, 0.4006], ["C", 0.5, 1.0, 0.4006], ["C", 0.6667, 0.3333, 0.4006], ["C", 0.8333, 0.6667, 0.4006], ["C", 0.8333, 0.1667, 0.4006], ["Si", 1.0, 0.5, 0.3612], ["Si", 0.1667, 0.8333, 0.3612], ["Si", 0.0, 0.0, 0.3612], ["Si", 0.1667, 0.3333, 0.3612], ["Si", 0.3333, 0.6667, 0.3612], ["Si", 0.3333, 0.1667, 0.3612], ["Si", 0.5, 0.5, 0.3612], ["Si", 0.6667, 0.8333, 0.3612], ["Si", 0.5, 1.0, 0.3612], ["Si", 0.6667, 0.3333, 0.3612], ["Si", 0.8333, 0.6667, 0.3612], ["Si", 0.8333, 0.1667, 0.3612], ["C", 0.1667, 0.6667, 0.348], ["C", 0.3333, 0.0, 0.348], ["C", 0.1667, 0.1667, 0.348], ["C", 0.3333, 0.5, 0.348], ["C", 0.5, 0.8333, 0.348], ["C", 0.5, 0.3333, 0.348], ["C", 0.6667, 0.6667, 0.348], ["C", 0.8333, 0.0, 0.348], ["C", 0.6667, 0.1667, 0.348], ["C", 0.8333, 0.5, 0.348], ["C", 0.0, 0.8333, 0.348], ["C", 0.0, 0.3333, 0.348], ["H", 0.1667, 0.6667, 0.3257], ["H", 0.3333, 0.0, 0.3257], ["H", 0.1667, 0.1667, 0.3257], ["H", 0.3333, 0.5, 0.3257], ["H", 0.5, 0.8333, 0.3257], ["H", 0.5, 0.3333, 0.3257], ["H", 0.6667, 0.6667, 0.3257], ["H", 0.8333, 0.0, 0.3257], ["H", 0.6667, 0.1667, 0.3257], ["H", 0.8333, 0.5, 0.3257], ["H", 0.0, 0.8333, 0.3257], ["H", 0.0, 0.3333, 0.3257], ["Si", 0.9982, 0.4979, 0.0], ["Si", 0.1657, 0.8319, 0.9998], ["Si", 0.9962, 0.9975, 0.0002], ["Si", 0.1687, 0.3312, 0.001], ["Si", 0.3283, 0.6593, 1.0], ["Si", 0.3297, 0.1649, 0.0002], ["Si", 0.5007, 0.4999, 0.9998], ["Si", 0.6638, 0.8306, 0.9997], ["Si", 0.4989, 0.9976, 0.0005], ["Si", 0.6655, 0.3306, 0.998], ["Si", 0.8346, 0.6658, 0.9999], ["Si", 0.8336, 0.1667, 0.9991], ["C", 0.1641, 0.6649, 0.013], ["C", 0.3323, 0.9993, 0.0127], ["C", 0.1645, 0.1631, 0.0134], ["C", 0.3341, 0.4973, 0.0137], ["C", 0.4972, 0.8299, 0.0127], ["C", 0.4994, 0.3313, 0.0119], ["C", 0.6672, 0.6659, 0.0127], ["C", 0.8303, 0.9988, 0.0127], ["C", 0.6667, 0.1662, 0.0122], ["C", 0.8306, 0.4966, 0.0124], ["C", 0.9997, 0.8325, 0.0131], ["C", 0.0004, 0.3323, 0.0127], ["Si", 0.166, 0.6664, 0.0523], ["Si", 0.3328, 0.9998, 0.0523], ["Si", 0.1663, 0.1658, 0.0526], ["Si", 0.3337, 0.4996, 0.0526], ["Si", 0.4995, 0.8326, 0.0522], ["Si", 0.5001, 0.3329, 0.052], ["Si", 0.6667, 0.6666, 0.0522], ["Si", 0.8326, 0.9998, 0.0522], ["Si", 0.667, 0.167, 0.052], ["Si", 0.8324, 0.499, 0.0521], ["Si", 1.0, 0.8331, 0.0524], ["Si", 1.0, 0.3332, 0.0523], ["C", 0.1667, 0.5, 0.0655], ["C", 0.3333, 0.8333, 0.0655], ["C", 0.1667, 1.0, 0.0655], ["C", 0.3333, 0.3333, 0.0655], ["C", 0.5, 0.6667, 0.0655], ["C", 0.5, 0.1667, 0.0655], ["C", 0.6667, 0.5, 0.0655], ["C", 0.8333, 0.8333, 0.0655], ["C", 0.6667, 1.0, 0.0655], ["C", 0.8333, 0.3333, 0.0655], ["C", 0.0, 0.6667, 0.0655], ["C", 0.0, 0.1667, 0.0655], ["Si", 0.1667, 0.5, 0.1049], ["Si", 0.3333, 0.8333, 0.1049], ["Si", 0.1667, 1.0, 0.1049], ["Si", 0.3333, 0.3333, 0.1049], ["Si", 0.5, 0.6667, 0.1049], ["Si", 0.5, 0.1667, 0.1049], ["Si", 0.6667, 0.5, 0.1049], ["Si", 0.8333, 0.8333, 0.1049], ["Si", 0.6667, 1.0, 0.1049], ["Si", 0.8333, 0.3333, 0.1049], ["Si", 0.0, 0.6667, 0.1049], ["Si", 0.0, 0.1667, 0.1049], ["C", 0.1667, 0.6667, 0.1181], ["C", 0.3333, 0.0, 0.1181], ["C", 0.1667, 0.1667, 0.1181], ["C", 0.3333, 0.5, 0.1181], ["C", 0.5, 0.8333, 0.1181], ["C", 0.5, 0.3333, 0.1181], ["C", 0.6667, 0.6667, 0.1181], ["C", 0.8333, 0.0, 0.1181], ["C", 0.6667, 0.1667, 0.1181], ["C", 0.8333, 0.5, 0.1181], ["C", 0.0, 0.8333, 0.1181], ["C", 0.0, 0.3333, 0.1181], ["Si", 0.1667, 0.6667, 0.1574], ["Si", 0.3333, 0.0, 0.1574], ["Si", 0.1667, 0.1667, 0.1574], ["Si", 0.3333, 0.5, 0.1574], ["Si", 0.5, 0.8333, 0.1574], ["Si", 0.5, 0.3333, 0.1574], ["Si", 0.6667, 0.6667, 0.1574], ["Si", 0.8333, 0.0, 0.1574], ["Si", 0.6667, 0.1667, 0.1574], ["Si", 0.8333, 0.5, 0.1574], ["Si", 0.0, 0.8333, 0.1574], ["Si", 0.0, 0.3333, 0.1574], ["C", 1.0, 0.5, 0.1704], ["C", 0.1667, 0.8333, 0.1704], ["C", 0.0, 0.0, 0.1704], ["C", 0.1667, 0.3333, 0.1704], ["C", 0.3333, 0.6667, 0.1704], ["C", 0.3333, 0.1667, 0.1704], ["C", 0.5, 0.5, 0.1704], ["C", 0.6667, 0.8333, 0.1704], ["C", 0.5, 1.0, 0.1704], ["C", 0.6667, 0.3333, 0.1704], ["C", 0.8333, 0.6667, 0.1704], ["C", 0.8333, 0.1667, 0.1704], ["Si", 1.0, 0.5, 0.2099], ["Si", 0.1667, 0.8333, 0.2099], ["Si", 0.0, 0.0, 0.2099], ["Si", 0.1667, 0.3333, 0.2099], ["Si", 0.3333, 0.6667, 0.2099], ["Si", 0.3333, 0.1667, 0.2099], ["Si", 0.5, 0.5, 0.2099], ["Si", 0.6667, 0.8333, 0.2099], ["Si", 0.5, 1.0, 0.2099], ["Si", 0.6667, 0.3333, 0.2099], ["Si", 0.8333, 0.6667, 0.2099], ["Si", 0.8333, 0.1667, 0.2099], ["C", 0.1667, 0.6667, 0.223], ["C", 0.3333, 0.0, 0.223], ["C", 0.1667, 0.1667, 0.223], ["C", 0.3333, 0.5, 0.223], ["C", 0.5, 0.8333, 0.223], ["C", 0.5, 0.3333, 0.223], ["C", 0.6667, 0.6667, 0.223], ["C", 0.8333, 0.0, 0.223], ["C", 0.6667, 0.1667, 0.223], ["C", 0.8333, 0.5, 0.223], ["C", 0.0, 0.8333, 0.223], ["C", 0.0, 0.3333, 0.223], ["H", 0.1667, 0.6667, 0.2453], ["H", 0.3333, 0.0, 0.2453], ["H", 0.1667, 0.1667, 0.2453], ["H", 0.3333, 0.5, 0.2453], ["H", 0.5, 0.8333, 0.2453], ["H", 0.5, 0.3333, 0.2453], ["H", 0.6667, 0.6667, 0.2453], ["H", 0.8333, 0.0, 0.2453], ["H", 0.6667, 0.1667, 0.2453], ["H", 0.8333, 0.5, 0.2453], ["H", 0.0, 0.8333, 0.2453], ["H", 0.0, 0.3333, 0.2453], ["O", 0.3635, 0.3543, 0.9057], ["Ga", 0.3006, 0.9961, 0.7689], ["Zn", 0.8268, 0.9981, 0.9465], ["O", 0.3214, 0.165, 0.9648], ["Zn", 0.0052, 0.6611, 0.9466], ["O", 0.9894, 0.9966, 0.966], ["Zn", 0.62, 0.8041, 0.8995], ["O", 0.4341, 0.7365, 0.7152], ["O", 0.2797, 0.15, 0.8498], ["Zn", 0.7015, 0.8762, 0.6781], ["O", 0.9898, 0.4912, 0.9656], ["Zn", 0.6061, 0.8276, 0.7923], ["O", 0.2212, 0.7494, 0.6652], ["O", 0.8931, 0.412, 0.832], ["O", 0.3633, 0.5482, 0.6572], ["O", 0.6693, 0.3398, 0.6046], ["Ga", 0.8701, 0.9533, 0.8393], ["O", 0.5508, 0.9103, 0.6623], ["O", 0.4552, 0.6126, 0.8765], ["Zn", 0.7176, 0.6231, 0.7699], ["O", 0.478, 0.1516, 0.9069], ["Zn", 0.5548, 0.509, 0.8893], ["Zn", 0.0465, 0.542, 0.6795], ["O", 0.3174, 0.6427, 0.9666], ["O", 0.8793, 0.049, 0.6599], ["Zn", 0.6394, 0.1648, 0.7857], ["Zn", 0.8473, 0.0792, 0.7274], ["Zn", 0.5829, 0.0893, 0.6834], ["Zn", 0.6641, 0.0292, 0.628], ["Zn", 0.947, 0.7979, 0.8963], ["O", 0.8835, 0.1323, 0.8515], ["O", 0.4966, 0.996, 0.9662], ["Zn", 0.9857, 0.8192, 0.791], ["Zn", 0.2291, 0.8976, 0.6897], ["O", 0.4168, 0.041, 0.7056], ["Zn", 0.9388, 0.127, 0.7875], ["O", 0.7314, 0.0376, 0.7965], ["Zn", 0.0195, 0.1813, 0.6289], ["Zn", 0.4896, 0.9974, 0.8903], ["O", 0.3323, 0.1592, 0.6044], ["O", 0.184, 0.1741, 0.6537], ["Zn", 0.1419, 0.9885, 0.9461], ["O", 0.9834, 0.6393, 0.9073], ["O", 0.1642, 0.3333, 0.6051], ["O", 0.8036, 0.3116, 0.894], ["O", 0.0982, 0.9469, 0.7055], ["Zn", 0.7332, 0.3456, 0.8591], ["O", 0.8347, 0.6786, 0.605], ["O", 0.882, 0.5285, 0.6587], ["Zn", 0.3303, 0.8292, 0.6259], ["Zn", 0.3383, 0.3589, 0.9456], ["Ga", 0.0113, 0.3367, 0.8386], ["O", 0.6988, 0.7252, 0.6543], ["Zn", 0.6966, 0.4416, 0.6758], ["Zn", 0.3897, 0.7223, 0.6762], ["O", 0.6894, 0.7945, 0.8309], ["Zn", 0.7431, 0.6462, 0.8392], ["Zn", 0.7898, 0.3518, 0.7289], ["Zn", 0.2631, 0.4533, 0.8889], ["O", 0.0046, 0.5112, 0.6065], ["Zn", 0.7343, 0.3206, 0.9287], ["O", 0.0029, 0.4983, 0.7207], ["Zn", 0.9178, 0.8436, 0.7223], ["O", 0.7063, 0.2101, 0.654], ["O", 0.2672, 0.4614, 0.7588], ["O", 0.3268, 0.6659, 0.6063], ["O", 0.6633, 0.8272, 0.965], ["Ga", 0.8353, 0.8321, 0.6257], ["O", 0.5201, 0.4061, 0.6572], ["O", 0.0861, 0.2959, 0.8085], ["O", 0.8031, 0.9878, 0.9072], ["Zn", 0.4679, 0.135, 0.9467], ["O", 0.3134, 0.1587, 0.7553], ["O", 0.7159, 0.6857, 0.9075], ["Zn", 0.217, 0.2638, 0.7454], ["O", 0.4, 0.7107, 0.8072], ["O", 0.1258, 0.9815, 0.9071], ["O", 0.8398, 0.6651, 0.9657], ["O", 0.6524, 0.3173, 0.9628], ["O", 0.7742, 0.8893, 0.7155], ["O", 0.6856, 0.8505, 0.6061], ["O", 0.1912, 0.8908, 0.8021], ["Zn", 0.6716, 0.0694, 0.8348], ["Zn", 0.0742, 0.4242, 0.753], ["Zn", 0.0219, 0.4995, 0.8923], ["O", 0.492, 0.9921, 0.6062], ["O", 0.9881, 0.991, 0.8072], ["Zn", 0.025, 0.3461, 0.949], ["O", 0.6404, 0.4622, 0.8579], ["O", 0.1739, 0.327, 0.967], ["O", 0.8436, 0.1736, 0.9645], ["O", 0.061, 0.5651, 0.7802], ["O", 0.1631, 0.8342, 0.9652], ["O", 0.7664, 0.1782, 0.7094], ["O", 0.5242, 0.9304, 0.8565], ["Ga", 0.5322, 0.5762, 0.6405], ["Zn", 0.1937, 0.4939, 0.6289], ["Zn", 0.3888, 0.5297, 0.7916], ["O", 0.3518, 0.3651, 0.7134], ["O", 0.9103, 0.7318, 0.7537], ["Zn", 0.6776, 0.6619, 0.9471], ["O", 0.4112, 0.3899, 0.8115], ["Zn", 0.879, 0.2266, 0.6738], ["O", 0.4698, 0.8391, 0.9109], ["Zn", 0.4444, 0.2377, 0.721], ["Zn", 0.4666, 0.7334, 0.8466], ["O", 0.5683, 0.6607, 0.7674], ["Zn", 0.4323, 0.8941, 0.7327], ["Zn", 0.9899, 0.6798, 0.63], ["O", 0.056, 0.3864, 0.6598], ["O", 0.9913, 0.0037, 0.6043], ["O", 0.8249, 0.6184, 0.8038], ["Zn", 0.0442, 0.6626, 0.7431], ["Zn", 0.1433, 0.9577, 0.8374], ["Zn", 0.8967, 0.1784, 0.8946], ["O", 0.1365, 0.4742, 0.8622], ["Zn", 0.3127, 0.3468, 0.6735], ["Zn", 0.8326, 0.3641, 0.6278], ["Zn", 0.4906, 0.2966, 0.8323], ["Zn", 0.4255, 0.811, 0.9476], ["Zn", 0.1666, 0.0184, 0.6253], ["O", 0.6431, 0.3817, 0.7134], ["O", 0.4816, 0.011, 0.7676], ["O", 0.5015, 0.497, 0.6055], ["Zn", 0.2222, 0.2498, 0.8227], ["O", 0.5073, 0.5034, 0.9653], ["O", 0.0014, 0.8604, 0.6471], ["O", 0.775, 0.3481, 0.7704], ["O", 0.9477, 0.843, 0.8553], ["O", 0.2334, 0.8179, 0.7505], ["Zn", 0.2475, 0.7326, 0.7912], ["O", 0.0064, 0.2049, 0.7504], ["O", 0.8399, 0.175, 0.6062], ["O", 0.0674, 0.352, 0.9104], ["Ga", 0.8823, 0.4792, 0.7975], ["Zn", 0.4192, 0.5662, 0.7306], ["Zn", 0.2965, 0.1499, 0.8927], ["O", 0.6085, 0.2111, 0.8263], ["Zn", 0.4962, 0.308, 0.6226], ["Zn", 0.0333, 0.0144, 0.6748], ["O", 0.1677, 0.8365, 0.6059]]}, "definitions": "The barrier for holes is the channel's valence edge less the insulator's, and that for electrons is the insulator's conduction edge less the channel's. By our own rule, the glass's valence edge passes over one filled level for every 20 anions, which in oxides usually puts it 0.2 to 0.7 eV under the highest, and with nitrogen can put it further. Its conduction edge passes over up to as many empty levels that are spread over fewer than ten atoms.", "run_times": ["r²SCAN and HSE06 on the channel's crystal (8 atoms): 8 s on 16 vCPUs (Intel Xeon).", "melt, quench and vibrations of the glass with PET-MAD, 6 runs (131 atoms): 1,532 to 5,170 s each on 4 vCPUs (AMD EPYC, Intel Xeon).", "r²SCAN relaxation of the glass in the DFT code, 6 runs (131 atoms): 187 to 1,003 s each on 16 vCPUs (AMD EPYC, Intel Xeon).", "levels of the glass in the DFT code, once with HSE06 and twice with dielectric-dependent PBE0, 6 runs (131 atoms): 828 to 1,138 s each on 16 vCPUs (Intel Xeon).", "melt and quench of the insulator on the channel with PET-MAD, 10 runs (309 atoms): 700 to 1,623 s each on 16 vCPUs (AMD EPYC, Intel Xeon).", "r²SCAN relaxation of the stack in the DFT code, 10 runs (405 atoms): 390 to 910 s each on 16 vCPUs (AMD EPYC, Intel Xeon)."]}